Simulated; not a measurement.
{"formula": "ZrGe0.75Si0.25O4", "space_group": "I4_1/a", "property": "random alloy", "of": {"alloy": "ZrGe1-xSixO4", "x": 0.25}, "method": {"name": "r²SCAN on a special quasirandom cell of 120 atoms, at 0 K and without the entropy of mixing; the gap is HSE06's without spin–orbit coupling, self-consistent on one k-point, plus what a dense mesh adds in the end members, and with degenerate band edges averaged", "program": "The DFT code, and icet 4.0 for the arrangement", "known_error": "In our tests on crystals other than halides to which it gave 4 to 6 eV, HSE06 missed 14 measured band gaps by 0.4 eV on average, nearly always too narrow, and 28 edges of absorption by as much, either way; in 15 alloys, mostly of tetrahedral semiconductors, its bowing was 0.2 eV off on average."}, "notes": ["A point with no name holds a band edge of an end member, and in the alloy may lie on a valley's slope.", "In our tests two codes' mixing energies differed by up to 1.3 meV per atom, which here would be 0.04 eV in the interaction parameter.", "The distances are means over each shared site's 4 nearest atoms.", "Our list of phases has no other structure of this formula, so none was compared.", "Coordinates of k are in the reciprocal axes of the conventional cell."], "structure": {"origin_choice": 2, "cell": {"a": 4.839, "c": 10.583}, "sites": [["Zr", "4a", 0, 0.25, 0.125], [{"Ge": 0.75, "Si": 0.25}, "4b", 0, 0.25, 0.625], ["O", "16f", 0.1683, 0.0146, 0.2946]], "relaxed_in": "r²SCAN", "starting_structure": "one between the relaxed ZrGeO4 and ZrSiO4, both begun in the structure of ZrGeO4, which is a measured one from the Crystallography Open Database"}, "values": {"band_gap_eV": 5.83, "band_gap_with_spin_orbit_eV": 5.83, "gap_type": "indirect", "valence_top_at": "Γ", "conduction_bottom_at": "near k = (0.55, 0.13, 0.02)", "least_direct_gap_eV": 6.06, "gaps_to_the_conduction_edge_at_other_points_eV": {"near k = (0.39, 0.39, 0.89)": 6.03, "near k = (0, 0, 0.64)": 6.14}, "bowing_at_this_x_eV": 0.14, "end_members_gaps_in_this_structure_eV": {"ZrGeO4": 5.78, "ZrSiO4": 5.98}, "mixing_energy_meV_per_atom": 3.0, "interaction_parameter_eV_per_shared_site": 0.096, "formation_energy_eV_per_atom": -2.936, "density_g_per_cm3": 5.81, "volume_Å3_per_atom": 10.33, "volume_above_vegards_law_percent": 0.0, "mean_nearest_neighbour_distances_Å": {"Ge–O": 1.77, "Si–O": 1.66}}, "ground_state": {"method": "r²SCAN", "program": "dft", "energy_above_hull_meV_per_atom": 20}, "notes_on_the_results": {"notes": ["The bowing is of the gap from Γ to near k = (0.55, 0.13, 0.02), which is 5.78 eV in ZrGeO4 and 6.09 in ZrSiO4.", "Among measured and predicted phases the hull is of ZrGeO4 (I4_1/a) and ZrSiO4 (I4_1/amd), and lies 17 meV per atom below the end members in this structure, from which the mixing energy is taken.", "The structure is the supercell's average, in ZrGeO4's symmetry, and the atoms lie up to 0.10 Å from its sites. A learned potential took the relaxation's first steps, and DFT finished it.", "The formation energy is relative to ω-Zr (lower in r²SCAN than its usual form), diamond Ge, diamond Si and O₂ molecules."]}, "run_times": {"this_property": ["r²SCAN single point, 6 runs (12 atoms): from 7 s (75 k-points, spin-polarised) to 12 s (288 k-points) on 4 vCPUs, summing to 57 s.", "r²SCAN relaxation, 2 runs (12 atoms, 75 k-points, 5 steps): 7 to 9 s each on 4 vCPUs.", "r²SCAN relaxation (120 atoms, 2×2×2 k-mesh, 4 steps): 63 s on 16 vCPUs (AMD EPYC).", "r²SCAN single point with band energies, 7 runs (12 atoms): from 5 s (10 k-points, bands at 4 k-points) to 21 s (75 k-points, bands at 81 k-points) on 4 vCPUs, summing to 67 s.", "r²SCAN single point with band energies (120 atoms, 1 k-point, bands at 10 k-points): 51 s on 16 vCPUs (AMD EPYC).", "The learned potential PET-MAD, first guess at the structure, which DFT may not use (12 atoms): 16 s on 4 vCPUs (AMD EPYC).", "The learned potential PET-MAD, relaxations of the shaken end members, with the choice of their supercell (120 atoms): 34 s on 4 vCPUs (Intel Xeon).", "HSE06 single point with band energies, 4 runs (12 atoms, bands at 4 k-points): from 12 s (4×4×4 k-mesh) to 19 s (10 k-points) on 16 vCPUs (AMD EPYC), summing to 62 s.", "icet and the learned potential PET-MAD, search for a special quasirandom structure, and its relaxation to start DFT from (120 atoms): 39 s on 4 vCPUs (Intel Xeon).", "r²SCAN+SOC single point with band energies, 2 runs (12 atoms, 10 k-points, bands at 4 k-points): 9 to 10 s each on 4 vCPUs (AMD EPYC).", "HSE06 single point with unfolded bands (120 atoms, 1 k-point, bands at 4 k-points): 25 min on 16 vCPUs (AMD EPYC).", "Together these used 7.8 vCPU-hours.", "Its runs, timed or not, include those on its pure end members."]}}